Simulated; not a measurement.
{"material": "C2/m Nb₆C₅(021) on Pmmn Cu₃Sn(100)", "family": "joints between two conductors", "design": {"substrate": "Cu3Sn", "film": "Nb6C5", "fit": 1}, "method": "One abrupt interface between two stoichiometric slabs in vacuum, at 0 K, with the film strained to the substrate. Indices are on the axes of each space group's standard setting. Each crystal was relaxed beforehand in r²SCAN+rVV10 in VASP. The learned potential PET-MAD ranked its faces and endings, and with D3 chose the arrangement, and but for magnetic metals and some other magnets set the film's thinning and inner displacements and each slab's far face, which DFT holds as they are. r²SCAN+rVV10 in our DFT code (PAW, 480 eV, dipole correction) relaxed up to 6 Å on each side of the interface, and the same atoms of each slab alone, for up to three pairs of endings. The values are those of the pair with the highest work of separation less the cost of its two cuts, which is the potential's less what the bare slabs gain in DFT.", "check_against_measurements": {"summary": "The works were compared with published values for 30 pairs. The 6 pairs of solid elements, whose values rest on estimated surface energies, were 0.27 J/m² off (root mean square), but the 24 of a metal on a carbide, nitride or boride, mostly measured as liquid drops and then raised by 28% (the median by which the solid metals' calculated surface energies exceed their liquids' measured surface tensions), were 1.3 J/m² too high on average, and their differences hardly beat predicting none (1.15 against 1.26 J/m²). The work functions of 41 faces, nearly all of elements, were 0.31 eV off, and 0.11 eV too low on average. Works between other compounds, and the distance, are unchecked. About a fifth of the library was added after this comparison: most of its magnets, ordered alloys and semimetals, every crystal of over 24 atoms, and those with Pr, Nd or a noble gas.", "properties": {"work of separation": {"bar": "missed, with an error in a change of 1.18 J/m², against a bar of 0.45 and 1.44 for predicting no change", "least_change_taken_as_resolved": "1.45 J/m²"}, "contact potential": {"bar": "missed, with an error in a change of 0.41 eV, against a bar of 0.30 and 0.82 for predicting no change", "least_change_taken_as_resolved": "0.45 eV"}}}, "warnings": ["Nothing tests how far the two crystals would react in time, or whether this interface could be grown. Other faces, endings or oxygen contents can give very different values."], "caution": "Some of these results are doubtful; see the notes after them.", "substrate": {"formula": "Cu3Sn", "space_group": "Pmmn", "lattice_lengths_A": [4.282, 5.459, 4.757], "face": "(100)", "cells_in_the_ending": 1, "outer_planes_before_relaxing": "Cu₃Sn, Cu₃Sn at 2.1 Å", "on_the_relaxed_bare_face": "each element's outermost atom lies at a depth of 0.0 Å for Sn and 0.3 Å for Cu", "bare_work_function_eV": 4.73}, "film": {"formula": "Nb6C5", "space_group": "C2/m", "lattice_lengths_A": [5.478, 9.474, 5.469], "face": "(021)", "cells_in_the_ending": 1, "outer_planes_before_relaxing": "NbC, NbC at 0.7 Å, Nb at 1.0 Å, C at 1.4 Å", "on_the_relaxed_bare_face": "each element's outermost atom lies at a depth of 0.0 Å for Nb and 0.1 Å for C", "note": "The lattice lengths are the unstrained crystal's, and the bare levels the strained film's.", "bare_work_function_eV": 3.52}, "fit": "2 cells of Nb₆C₅(021) on 3 of Cu₃Sn(100), with [1-12] along [01-1], in 77.9 Å² and 160 atoms; the film is strained by +4.6% and −2.8% in the plane and +0.0% along its normal", "values": {"work_of_separation_J_per_m2": 2.78, "shortest_distance_across_A": 1.98, "contact_potential_eV": -1.21}, "standard_errors": {}, "definitions": {"work_of_separation_J_per_m2": "The energy to part the interface into two relaxed slabs, with the film still strained.", "shortest_distance_across_A": "The shortest distance between an atom of the substrate and one of the film.", "contact_potential_eV": "The film's work function less the substrate's, on the bare faces that join."}, "search": ["the learned potential PET-MAD, with D3's dispersion, relaxed 48 placings of 3 pairs of endings, and has a work of separation of 3.08 J/m² for this one", "Cu₃Sn ends, before relaxing and in one cell of its face, in Cu₃Sn, Cu₃Sn at 2.1 Å", "Nb₆C₅ ends, before relaxing and in one cell of its face, in NbC, NbC at 0.7 Å, Nb at 1.0 Å, C at 1.4 Å"], "other_endings": ["in the same DFT with Nb₆C₅ ending in NbC, Nb at 0.5 Å, C at 0.8 Å, NbC at 1.3 Å, which ranks 0.09 J/m² behind: contact potential −1.27 eV and work of separation 2.90 J/m², with a bare work function of 3.46 eV for Nb₆C₅ and C–Cu nearest across (its joined cell's furthest atom, of Cu, moved 2.17 Å; less sure, for a rearranged joined cell and the start of a reaction or of mixing)", "in the same DFT with Nb₆C₅ ending in NbC, NbC at 1.0 Å, NbC at 1.6 Å, Nb at 2.0 Å, which ranks 0.50 J/m² behind: contact potential −0.81 eV and work of separation 2.49 J/m², with a bare work function of 3.92 eV for Nb₆C₅ and C–Cu nearest across (its joined cell's furthest atom, of Cu, moved 2.38 Å; less sure, for a rearranged joined cell and the start of a reaction or of mixing)"], "bonding": "shortest distance across 1.98 Å (C–Cu, the film's atom first); contacts within 1.17 times their covalent radii and 0.7 Å of both atoms' shortest: C–Cu 10.3 per nm² at 1.98–2.06 Å, Nb–Cu 7.7 per nm² at 2.71–3.22 Å, Nb–Sn 6.4 per nm² at 2.83–3.01 Å", "structure": {"cell_A": [[4.757, 5.459, 0.0], [-9.513, 5.459, 0.0], [0.0, 0.0, 40.32]], "symbols": "Cu Cu Cu Sn Cu Cu Cu Sn Cu Cu Cu Sn Cu Cu Cu Sn Cu Cu Cu Sn Cu Cu Cu Sn Cu Cu Cu Sn Cu Cu Cu Sn Cu Cu Cu Sn Cu Cu Cu Sn Cu Cu Cu Sn Cu Cu Cu Sn Cu Cu Cu Sn Cu Cu Cu Sn Cu Cu Cu Sn Cu Cu Cu Sn Cu Cu Cu Sn Cu Cu Cu Sn Nb C Nb C Nb C Nb C Nb C Nb Nb C Nb C Nb C Nb C Nb C Nb Nb C Nb C Nb C Nb C Nb C Nb Nb C Nb C Nb C Nb C Nb C Nb Nb C Nb C Nb C Nb C Nb C Nb Nb C Nb C Nb C Nb C Nb C Nb Nb C Nb C Nb C Nb C Nb C Nb Nb C Nb C Nb C Nb C Nb C Nb", "substrate_atoms": 72, "positions_from_the_learned_potential_A": [[-0.94, 5.46, 7.58], [-3.13, 6.87, 7.58], [-3.13, 9.51, 7.58], [-0.77, 8.19, 7.24], [-3.89, 8.19, 9.65], [-1.6, 6.88, 9.63], [-6.36, 4.04, 9.63], [-3.98, 5.46, 9.64], [-0.96, 5.46, 11.75], [-3.12, 6.85, 11.76], [-3.12, 9.53, 11.76], [-0.75, 8.19, 11.8], [-3.86, 8.21, 13.89], [-1.66, 6.82, 13.88], [-6.39, 4.13, 13.9], [-4.04, 5.45, 13.87], [-1.01, 5.49, 15.95], [-3.2, 6.9, 15.91], [-3.13, 9.5, 15.96], [-0.67, 8.19, 15.98], [-3.95, 8.26, 18.01], [-0.4, 7.04, 19.69], [-1.54, 8.94, 18.29], [-2.66, 5.86, 18.19], [-5.69, 5.46, 7.58], [-7.88, 6.87, 7.58], [1.63, 4.05, 7.58], [-5.52, 8.19, 7.24], [0.87, 2.73, 9.65], [-6.36, 6.88, 9.63], [3.16, 4.04, 9.63], [-8.73, 5.46, 9.64], [-5.71, 5.46, 11.75], [-7.87, 6.85, 11.76], [1.64, 4.07, 11.76], [-5.51, 8.19, 11.8], [0.91, 2.74, 13.89], [-6.39, 6.8, 13.93], [3.14, 4.11, 13.92], [-8.77, 5.46, 13.85], [-5.72, 5.43, 16.38], [-8.0, 6.89, 15.93], [1.62, 4.05, 15.94], [-5.64, 8.14, 16.14], [2.29, 3.25, 18.36], [-5.8, 6.88, 19.02], [-5.2, 9.74, 19.62], [-7.99, 5.51, 18.08], [3.82, 5.46, 7.58], [1.63, 6.87, 7.58], [-3.13, 4.05, 7.58], [-0.77, 2.73, 7.24], [-3.89, 2.73, 9.65], [-1.6, 1.42, 9.63], [-1.6, 4.04, 9.63], [0.78, 5.46, 9.64], [3.8, 5.46, 11.75], [1.64, 6.85, 11.76], [-3.12, 4.07, 11.76], [-0.75, 2.73, 11.8], [-3.74, 2.73, 13.9], [-1.59, 1.36, 13.96], [-1.6, 4.07, 13.95], [0.76, 5.47, 13.85], [3.93, 5.43, 16.1], [1.69, 6.76, 16.01], [-3.15, 4.21, 16.01], [-0.82, 2.73, 16.37], [-3.64, 2.8, 18.04], [-1.76, 1.07, 18.31], [-1.49, 3.68, 18.99], [0.61, 5.35, 17.95], [-2.48, 1.75, 33.08], [-0.75, 2.84, 32.91], [1.02, 4.06, 32.51], [3.02, 5.45, 32.46], [0.21, 1.19, 31.98], [2.08, 2.46, 31.84], [-5.55, 9.26, 31.44], [-8.26, 4.95, 31.28], [-1.65, 3.58, 30.98], [0.32, 4.71, 30.66], [2.16, 5.94, 30.36], [1.49, 3.04, 29.68], [3.34, 4.26, 29.5], [-8.96, 5.44, 29.17], [-7.06, 6.73, 28.91], [-0.36, 5.2, 28.7], [1.55, 6.51, 28.32], [-1.28, 2.36, 27.95], [0.67, 3.56, 27.73], [2.56, 4.86, 27.51], [-0.23, 0.56, 27.16], [-7.92, 7.23, 26.94], [-3.79, 9.84, 26.23], [-1.97, 2.86, 26.0], [0.0, 4.02, 25.66], [1.9, 5.33, 25.44], [-0.92, 1.06, 25.21], [1.0, 2.37, 24.84], [2.92, 3.68, 24.47], [-4.65, 10.34, 24.25], [-7.51, 6.18, 23.98], [-0.79, 4.62, 23.66], [1.06, 5.83, 23.48], [0.39, 2.96, 22.79], [2.23, 4.17, 22.52], [4.21, 5.34, 22.2], [-8.2, 6.66, 21.89], [-6.22, 7.83, 21.7], [0.46, 6.42, 21.4], [-2.43, 2.23, 21.07], [-0.48, 3.48, 20.74], [1.52, 4.82, 20.63], [3.38, 5.98, 20.18], [0.39, 1.74, 20.05], [-7.24, 4.48, 33.08], [-5.51, 5.57, 32.91], [-3.74, 6.79, 32.51], [-1.73, 8.18, 32.46], [-4.55, 3.92, 31.98], [-2.67, 5.19, 31.84], [-0.8, 6.53, 31.44], [-3.5, 2.22, 31.28], [-6.41, 6.31, 30.98], [-4.44, 7.44, 30.66], [-2.6, 8.67, 30.36], [-3.26, 5.77, 29.68], [-1.42, 6.99, 29.5], [-4.2, 2.71, 29.17], [-2.3, 4.0, 28.91], [-5.12, 7.93, 28.7], [-3.2, 9.24, 28.32], [-6.04, 5.09, 27.95], [-4.09, 6.29, 27.73], [-2.2, 7.59, 27.51], [-4.99, 3.29, 27.16], [-3.16, 4.5, 26.94], [0.96, 7.11, 26.23], [-6.73, 5.59, 26.0], [-4.76, 6.75, 25.66], [-2.86, 8.06, 25.44], [-5.68, 3.79, 25.21], [-3.75, 5.1, 24.85], [-1.85, 6.41, 24.47], [0.1, 7.6, 24.27], [-2.75, 3.44, 23.99], [-5.54, 7.35, 23.67], [-3.71, 8.57, 23.47], [-4.36, 5.7, 22.8], [-2.53, 6.91, 22.51], [-0.55, 8.06, 22.24], [-3.44, 3.92, 21.93], [-1.47, 5.09, 21.72], [-4.29, 9.17, 21.36], [-7.17, 5.01, 20.97], [-5.22, 6.16, 20.78], [-3.26, 7.55, 20.6], [-1.38, 8.71, 20.24], [-4.33, 4.43, 20.09]], "relaxed_positions_A": [[-0.94, 5.46, 7.58], [-3.13, 6.87, 7.58], [-3.13, 9.51, 7.58], [-0.77, 8.19, 7.24], [-3.89, 8.19, 9.65], [-1.6, 6.88, 9.63], [-6.36, 4.04, 9.63], [-3.98, 5.46, 9.64], [-0.96, 5.46, 11.75], [-3.12, 6.85, 11.76], [-3.12, 9.53, 11.76], [-0.75, 8.19, 11.8], [-3.85, 8.2, 13.93], [-1.65, 6.81, 13.89], [-6.42, 4.11, 13.92], [-4.06, 5.43, 13.91], [-0.99, 5.48, 15.98], [-3.16, 6.87, 15.95], [-3.09, 9.49, 16.03], [-0.66, 8.19, 16.05], [-3.92, 8.26, 18.07], [-0.42, 7.04, 19.74], [-1.54, 8.96, 18.37], [-2.7, 5.86, 18.24], [-5.69, 5.46, 7.58], [-7.88, 6.87, 7.58], [1.63, 4.05, 7.58], [-5.52, 8.19, 7.24], [0.87, 2.73, 9.65], [-6.36, 6.88, 9.63], [3.16, 4.04, 9.63], [-8.73, 5.46, 9.64], [-5.71, 5.46, 11.75], [-7.87, 6.85, 11.76], [1.64, 4.07, 11.76], [-5.51, 8.19, 11.8], [0.92, 2.73, 13.91], [-6.38, 6.83, 13.94], [3.14, 4.11, 13.93], [-8.77, 5.46, 13.88], [-5.72, 5.46, 16.29], [-7.95, 6.9, 15.97], [1.65, 4.07, 15.97], [-5.59, 8.17, 16.19], [2.29, 3.21, 18.41], [-5.73, 6.9, 19.1], [-5.22, 9.7, 19.69], [-7.99, 5.55, 18.15], [3.82, 5.46, 7.58], [1.63, 6.87, 7.58], [-3.13, 4.05, 7.58], [-0.77, 2.73, 7.24], [-3.89, 2.73, 9.65], [-1.6, 1.42, 9.63], [-1.6, 4.04, 9.63], [0.78, 5.46, 9.64], [3.8, 5.46, 11.75], [1.64, 6.85, 11.76], [-3.12, 4.07, 11.76], [-0.75, 2.73, 11.8], [-3.75, 2.72, 13.92], [-1.61, 1.36, 13.95], [-1.6, 4.07, 13.97], [0.76, 5.46, 13.88], [3.93, 5.46, 16.09], [1.71, 6.77, 16.07], [-3.14, 4.17, 16.07], [-0.77, 2.73, 16.4], [-3.63, 2.76, 18.14], [-1.72, 1.06, 18.35], [-1.47, 3.69, 19.02], [0.62, 5.32, 18.01], [-2.51, 1.76, 33.15], [-0.79, 2.85, 32.98], [0.99, 4.06, 32.58], [2.99, 5.46, 32.54], [0.18, 1.2, 32.05], [2.05, 2.47, 31.91], [-5.58, 9.27, 31.52], [-8.29, 4.95, 31.35], [-1.68, 3.59, 31.05], [0.29, 4.71, 30.73], [2.13, 5.94, 30.43], [1.46, 3.04, 29.75], [3.31, 4.27, 29.58], [-8.99, 5.45, 29.25], [-7.09, 6.74, 28.98], [-0.39, 5.21, 28.77], [1.52, 6.52, 28.39], [-1.31, 2.37, 28.02], [0.64, 3.56, 27.8], [2.53, 4.87, 27.58], [-0.26, 0.57, 27.24], [-7.95, 7.24, 27.01], [-3.82, 9.84, 26.31], [-2.0, 2.87, 26.08], [-0.03, 4.03, 25.74], [1.86, 5.33, 25.51], [-0.96, 1.06, 25.3], [0.96, 2.38, 24.9], [2.9, 3.7, 24.53], [-4.68, 10.35, 24.32], [-7.54, 6.21, 24.07], [-0.82, 4.64, 23.74], [1.02, 5.84, 23.55], [0.37, 2.99, 22.84], [2.2, 4.18, 22.59], [4.19, 5.34, 22.27], [-8.22, 6.66, 21.97], [-6.26, 7.83, 21.77], [0.45, 6.44, 21.47], [-2.46, 2.25, 21.1], [-0.51, 3.48, 20.84], [1.51, 4.84, 20.68], [3.35, 5.98, 20.26], [0.35, 1.76, 20.12], [-7.27, 4.49, 33.15], [-5.54, 5.58, 32.98], [-3.77, 6.79, 32.58], [-1.76, 8.19, 32.54], [-4.58, 3.93, 32.05], [-2.7, 5.2, 31.91], [-0.83, 6.54, 31.52], [-3.53, 2.23, 31.35], [-6.44, 6.32, 31.05], [-4.47, 7.44, 30.73], [-2.63, 8.67, 30.43], [-3.29, 5.77, 29.75], [-1.45, 7.0, 29.58], [-4.23, 2.72, 29.25], [-2.33, 4.01, 28.98], [-5.15, 7.94, 28.77], [-3.23, 9.25, 28.39], [-6.07, 5.1, 28.02], [-4.12, 6.29, 27.8], [-2.23, 7.6, 27.58], [-5.02, 3.3, 27.24], [-3.19, 4.51, 27.01], [0.93, 7.12, 26.31], [-6.76, 5.6, 26.08], [-4.79, 6.76, 25.74], [-2.89, 8.06, 25.51], [-5.72, 3.79, 25.3], [-3.79, 5.11, 24.92], [-1.86, 6.43, 24.54], [0.08, 7.62, 24.35], [-2.78, 3.48, 24.09], [-5.58, 7.37, 23.74], [-3.74, 8.57, 23.55], [-4.39, 5.72, 22.86], [-2.56, 6.92, 22.59], [-0.57, 8.05, 22.3], [-3.46, 3.93, 22.02], [-1.5, 5.1, 21.78], [-4.29, 9.18, 21.45], [-7.21, 5.02, 20.98], [-5.24, 6.17, 20.87], [-3.26, 7.56, 20.68], [-1.38, 8.73, 20.33], [-4.35, 4.43, 20.16]], "largest_force_eV_per_A": 0.029}, "notes_on_the_results": {"warnings": ["The joined cell has rearranged, moving an atom of Cu in Cu₃Sn by 2.0 Å, and another search could end elsewhere.", "The crystals have begun to react or mix, and the values include that. These atoms have lost at least half of their shortest bonds to their own crystal, and are bonded to the other: 1 Cu of Cu₃Sn (from Cu to C)."]}, "run_times": ["structure search with the learned potential PET-MAD and D3 (160 atoms): 358 s on 16 vCPUs (Intel Xeon).", "r²SCAN+rVV10 relaxation of a slab in our DFT code, 7 runs (72 to 160 atoms): 84 to 1,348 s each on 16 vCPUs (AMD EPYC).", "r²SCAN+rVV10 single point of a slab in our DFT code, 3 runs (160 atoms): 271 to 457 s each on 60 vCPUs (AMD EPYC, Intel Xeon).", "r²SCAN+rVV10 single point of a slab in our DFT code, 4 runs (72 to 88 atoms): 93 to 245 s each on 16 vCPUs (AMD EPYC)."]}